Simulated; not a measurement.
{"formula": "Fe2PaWO8", "space_group": "I-4m2", "property": "band gap", "method": {"name": "HSE06, without phonons or spin–orbit coupling, but for the values that name the coupling", "program": "dft", "known_error": "In our tests on 44 magnetic insulators of 3d metals, HSE06 missed the measured gap, mostly an edge of absorption, by 0.7 eV on average, and was usually too wide."}, "notes": ["Whether the gap is direct is judged in the zone of the magnetic cell, which is twice as large as the crystal's primitive cell and folds its bands.", "That is with the moments along c, and is only an estimate, since a magnet's band edges may be other states in the two methods.", "The remaining notes are on the crystal's structure and ground state.", "Few compounds of Pa have been made, so a missing competing phase is likelier than usual.", "r²SCAN+U can choose the wrong magnetic order, or give one to a crystal that really has none."], "caution": "The crystal's structure or ground state is in some doubt; see the notes after the results.", "values": {"band_gap_eV": 1.32, "gap_type": "indirect", "least_direct_gap_eV": 1.37, "band_gap_with_spin_orbit_eV": 1.28, "sizes_of_the_largest_moments_within_atomic_spheres_μB": {"Fe": 3.79, "O": 0.14}}, "structure": {"cell": {"a": 6.565, "c": 6.779}, "sites": [["Fe", "2a", 0, 0, 0], ["Fe", "2c", 0, 0.5, 0.25], ["Pa", "2b", 0, 0, 0.5], ["W", "2d", 0, 0.5, 0.75], ["O", "8i", 0.2072, 0, 0.1872], ["O", "8i", 0.3237, 0, 0.5149]], "relaxed_in": "r²SCAN+U (U = 2.5 eV on Fe and 3 eV on W)", "starting_structure": "a calculated one from the Alexandria database"}, "ground_state": {"method": "r²SCAN+U", "program": "dft", "energy_above_hull_meV_per_atom": 217, "band_gap_eV": 0.99, "band_gap_with_spin_orbit_eV": 0.94, "magnetic_order": "antiferromagnetic"}, "notes_on_the_results": {"notes": ["HSE06 was started in more than one way, since it can stay in whichever state of an open shell it begins with.", "The run that is given began from a filling of the orbitals that a search in PBEsol+U had found, with a U on the d or f orbitals in its semilocal first stage alone.", "It ends 1.0 meV per atom below the state that HSE06 reaches from r²SCAN+U's moments alone, on the same structure.", "Another state of the electrons lies only 1.0 meV per atom above this one in HSE06, and has a gap of about 1.2 eV, so the result hangs on a very small difference in energy.", "The gap with spin–orbit coupling is HSE06's, less the 0.04 eV that the coupling takes from the gap in r²SCAN+U on this structure.", "The remaining notes are on the crystal's structure and ground state.", "In rougher runs, whose k-points may differ, another magnetic order lies only 2.7 meV per Fe above the one that is given, and has a gap in r²SCAN+U that is about 0.3 eV narrower."]}, "run_times": {"this_property": ["HSE06 single point with band energies, with its SCF unconverged (24 atoms, 32 k-points, bands at 6 k-points, spin-polarised): 6.2 min on 16 vCPUs (Intel Xeon).", "HSE06 single point with band energies, 2 runs (24 atoms, 32 k-points, bands at 6 k-points, spin-polarised): 18 to 19 min each on 16 vCPUs (Intel Xeon).", "PBEsol+U single point, 2 runs (24 atoms, 12 k-points, spin-polarised): 1.8 to 2.7 min each on 4 vCPUs (Intel Xeon).", "PBEsol+U single point (24 atoms, 12 k-points, spin-polarised): 2.2 min on 16 vCPUs (Intel Xeon).", "PBEsol+U search for the lowest filling of the orbitals (24 atoms, 12 k-points, spin-polarised, light settings): 5.7 min on 4 vCPUs (Intel Xeon).", "Together these used 13 vCPU-hours."]}}